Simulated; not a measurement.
{"formula": "La2TiO5", "space_group": "Pnma", "property": "point defect", "of": {"defect": "Mn on Ti's site"}, "method": {"name": "r²SCAN supercell at one k-point, searched from several starting structures in PBEsol, relaxed in VASP, given its energies by single points in our DFT code, corrected for its size, and set against HSE06's band edges", "program": "VASP 6.6.1 for the supercells' structures, with our DFT code for their energies, our DFT code for the band edges and the permittivity, and pydefect 0.10.1 for the correction", "known_error": "Twenty-nine levels of Ti to Cu, nearly all in tetrahedral semiconductors, were 0.2 eV from measured ones on average, but both in gaps of over 3.5 eV were 0.8 too high; formation energies were 0.5 eV off for Schottky and Frenkel pairs, nearly all in halides, and a like calculation of neutral oxygen vacancies was 0.8 eV off. All those tests but the oxygen vacancies' had VASP's energies for the supercells, and not our DFT code's. The cells weren't relaxed again in our DFT code, which would usually change the energies only slightly. A capture's relaxation and emission peak are more sensitive to that."}, "notes": ["Charges from +3 to −3 were calculated, in a supercell of 96 atoms whose images lie 11.0 Å apart. There, at one mean-value k-point, away from Γ, VASP relaxed 42 defect structures with PBEsol, and then, with r²SCAN, the best at each charge that the defect held. A relaxation stops, often at its first step in the second functional, once it is predicted to gain under 4 meV more in the first or 8 meV in the second, and that gain is counted. One that runs out of steps may have up to 50 meV left. The size correction (after Kumagai and Oba) uses a static permittivity of 15 to 72 by axis.", "The remaining notes are on the crystal's structure and ground state.", "In a wide-gap oxide of Ti, V, Nb, Ta, Mo or W, the gap in r²SCAN is typically 0 to 15% below the measured edge of absorption, by our tests."], "caution": "Some of these results are doubtful; see the notes after them.", "values": {"host_band_gap_eV": 5.12, "stable_charges": [2, 1, 0, -1, -2], "further_charges_may_be_stable": true, "transition_levels": [{"charges": "+2/+1", "above_valence_band_eV": 0.87, "below_conduction_band_eV": 4.25}, {"charges": "+1/0", "above_valence_band_eV": 1.65, "below_conduction_band_eV": 3.48}, {"charges": "0/-1", "above_valence_band_eV": 2.61, "below_conduction_band_eV": 2.51}, {"charges": "-1/-2", "above_valence_band_eV": 3.32, "below_conduction_band_eV": 1.8}], "formation_energy_with_fermi_level_at_valence_band_top_eV": {"+2": -1.93, "+1": -1.06, "0": 0.59, "-1": 3.2, "-2": 6.52}, "formation_energy_with_fermi_level_in_mid_gap_eV": 0.59, "growth_for_these_energies": {"favours_the_defect": "most", "chemical_potentials_from_elements_at_0_K_eV": {"Mn": -4.63, "Ti": -8.81}, "in_equilibrium_with": ["solid La₂MnO₅ (structure by analogy)"]}, "unpaired_electrons": {"+2": null, "+1": 2, "0": 3, "-1": 4, "-2": 5}, "capture_of_a_carrier": {"charge_before": -1, "captures": "hole", "zero_phonon_line_eV": 2.61, "relaxation_energy_eV": 1.18, "mean_phonon_energy_meV": 62, "huang_rhys_factor": 19.1, "classical_barrier_to_nonradiative_capture_eV": 0.44, "emission_peak_if_radiative_eV": 1.43, "emission_width_at_300_K_eV": 0.7}}, "structure": {"cell": {"a": 11.038, "b": 3.929, "c": 11.431}, "sites": [["La", "4c", 0.096, 0.25, 0.2157], ["La", "4c", 0.1364, 0.25, 0.5608], ["Ti", "4c", 0.1935, 0.25, 0.8722], ["O", "4c", 0.0385, 0.25, 0.8299], ["O", "4c", 0.2264, 0.25, 0.0337], ["O", "4c", 0.2618, 0.25, 0.3758], ["O", "4c", 0.2811, 0.25, 0.7298], ["O", "4c", 0.4915, 0.25, 0.102]], "relaxed_in": "r²SCAN", "starting_structure": "a measured one from the Crystallography Open Database"}, "ground_state": {"method": "r²SCAN", "program": "our DFT code", "energy_above_hull_meV_per_atom": 0, "magnetic_order": "none"}, "notes_on_the_results": {"notes": ["Aligned by the mean electrostatic potential, HSE06's valence-band top lies 0.69 eV below r²SCAN's, and its conduction-band bottom 0.60 eV above r²SCAN's, whose gap is 3.84 eV with the supercell's settings. Unless it is said below, a deep level stays put while those edges move, so its depth changes by that edge's shift.", "The formation energies and levels are from single points in our DFT code with r²SCAN, at the same k-point, on the structures that VASP relaxed: the perfect cell's and the defect's at charges of +3, +2, +1, 0, −1, −2 and −3. The elements' energies are our DFT code's too, as the chemical potentials are. The structures, the spins, the orbitals that decide which states count and the relaxation that follows a capture are VASP's. So are r²SCAN's own gap and band edges above, and the energy by which the perfect crystal traps a carrier, which therefore compares only roughly with the energies here.", "It isn't clear whether one of its orbitals shifts with a band edge from r²SCAN to HSE06, which leaves its level (+3/+2) unsettled.", "At a charge of +3, with two unpaired electrons and 50% of the atoms' spin on one Mn, it has 5 O at 1.62 to 1.80 Å, where Ti had 5 O at 1.78 to 2.03 Å. At a charge of +2, with one unpaired electron and 82% of the atoms' spin on one Mn, it has 5 O at 1.63 to 1.85 Å, where Ti had 5 O at 1.78 to 2.03 Å. At a charge of +1, with two unpaired electrons and 92% of the atoms' spin on one Mn, it has 5 O at 1.68 to 2.01 Å, where Ti had 5 O at 1.78 to 2.03 Å. At a charge of 0, with three unpaired electrons and 94% of the atoms' spin on one Mn, it has 5 O at 1.78 to 1.99 Å, where Ti had 5 O at 1.78 to 2.03 Å. At a charge of −1, with four unpaired electrons and 94% of the atoms' spin on one Mn, it has 5 O at 1.89 to 2.03 Å, where Ti had 5 O at 1.78 to 2.03 Å.", "At a charge of −1 the defect can capture a hole from the valence-band top, which frees 2.61 eV. The atoms then move, by 1.9 amu^½ Å in mass-weighted distance, and give 1.18 eV to phonons, so the emission peaks at 1.43 eV. Of that relaxation, 0.34 eV is the correction for the cell's size, mostly for the ions' polarisation beyond it. The motion and its forces are only those within the cell. By the forces that set off that motion, the phonons' mean energy is 62 meV, and so the Huang–Rhys factor is 19. That makes the band 0.63 eV wide at half its height in the cold, and 0.70 eV at 300 K. The two states' parabolas cross 0.44 eV up, which is the classical barrier to capture without light. Any error in HSE06's gap passes into these energies. Stiff modes rule the phonons' mean energy, so the Huang–Rhys factor is a lower bound. This isn't the light of a transition within Mn's own d or f shells, which wasn't calculated. The hole is taken from its band's edge, though by this method it first traps itself in this crystal, by 0.90 eV, which would lower the zero-phonon line by as much. In our tests in GaN, this method's emission peaks were 0.15 to 0.9 eV too low.", "Where Mn has a partly filled d or f shell, its levels are less sure, since r²SCAN misplaces such a shell. The spin isn't settled, since with three unpaired electrons the charge of +2 lies only about 0.08 eV higher than with one.", "The energy at a charge of +3 turns on whether one of its orbitals shifts with a band edge from r²SCAN to HSE06, so neither that nor its levels are settled. Whether a charge more positive than +2 is stable isn't known, since that turns on an energy that this method can't give.", "These numbers aren't settled, and are only for information. With the Fermi level at the valence-band top, the formation energy came out at −2.51 eV at a charge of +3. Counted from the valence-band top, the runs put the level (+3/+2) at 0.58 eV.", "With the Fermi level at the valence-band top, the formation energy is 14.16 eV at a charge of −3. By these runs that charge is never stable, and in a larger cell the defect may not keep it.", "O₂ is taken as no richer than at 1000 K and 1 bar, and all else is at 0 K. With the Fermi level less than 1.06 eV above the valence-band top, or less than 1.93 eV below the conduction-band bottom, its energy is below zero, so it would form until it had pushed the Fermi level back.", "By this method, the last hole at a charge of +2 is bound hardly more deeply, if at all, than one that traps itself in the perfect crystal, which gains 0.90 eV with its self-interaction avoided. So it may belong or pass to the host, and that charge may not be stable. Its structure at a charge of −2 isn't described here, and may differ by bonds that are broken or made. Only the nearest neighbours are listed, so longer bonds may be left out. In such a compound of Ti, HSE06's gap may be too wide as well as too narrow, and the levels' depths err with it. The edges' error also passes into the formation energies of charged states, and of those with a shallow or localised carrier."]}, "run_times": {"this_property": ["Our DFT code, r²SCAN single point, 9 runs: from 21 s (32 atoms, 20 k-points) to 2.3 min (96 atoms, 1 k-point, spin-polarised) on 4 vCPUs, summing to 17 min.", "Our DFT code, HSE06 single point with band energies (32 atoms, 12 k-points, bands at 2 k-points): 4.9 min on 16 vCPUs (AMD EPYC).", "Our DFT code, r²SCAN single point with band energies (32 atoms, 48 k-points, bands at 4 k-points): 12 s on 16 vCPUs (AMD EPYC).", "Our DFT code, r²SCAN DFPT Γ-point phonons, permittivity and Born charges with their ground state (32 atoms, 20 k-points, further k-points of its own for the field's response): 1.9 min on 16 vCPUs (AMD EPYC).", "pydefect, finite-size charge corrections, 49 runs: 2 to 5 s each on 4 vCPUs, summing to 2.8 min.", "Its runs, timed or not, include those on the perfect crystal, and any on an element, but not those behind its hull of competing phases."]}}